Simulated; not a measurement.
{"formula": "V3WSe8", "space_group": "Cm", "property": "lattice thermal conductivity", "of": {"temperature_K": 300}, "method": {"name": "the phonons' Boltzmann equation with three-phonon, four-phonon and isotope scattering but none by electrons or spins, and wave-like tunnelling between branches, on forces from r²SCAN+rVV10", "program": "The DFT code, phono3py 4.13 and FourPhonon 1.3, with our own scripts for the force constants", "known_error": "In our test of r²SCAN+rVV10 near 300 K on 14 crystals of layers or chains, and none of molecules, it was typically a factor of 1.4 from the measured value, and mostly too high. None of those was a metal or a magnet, or held hydrogen."}, "notes": ["The conductivity is a mean over directions, for the perfect lattice as it is at 0 K, whether or not that survives to this temperature.", "The force constants were fitted to the forces in 70 randomly displaced supercells, without the long-range forces of Born charges, which need a gap.", "Across weak bonds the value is the least sure: in three layered crystals, other random supercells moved it by 11 to 24%, and the ratio of the best direction to the worst by up to 37%.", "The forces are those of the antiferromagnetic state that was calculated, at 0 K. Heat that the spins carry is left out, and so is their scattering of phonons. That scattering would lower the lattice's part, above all where the spins are disordered.", "The strongest bonds set the cubic forces' share, which says little of a loosely held atom.", "The carriers' medians are weighted by the heat that each mode carries, and that of the free path needn't be the product of the other two. These medians follow whichever modes still carry the heat, so more scattering can raise them.", "The carriers' speed along a direction is only its part that way, and the figures that name no direction are of the mean.", "Branches are counted from the lowest at each wavevector.", "The phonons' mesh has 750 wavevectors, and a listed mode's share of the heat is that of all its equivalent wavevectors together. The modes nearest Γ also stand for the longer waves that the mesh misses, so their shares, and those of the lowest frequencies, depend on the mesh.", "Tunnelling between branches is in the conductivity, and is left out of the shares of the heat and of the medians.", "The grains' walls are taken to scatter every phonon. The values by axis within one grain include tunnelling.", "The crystal is taken as perfectly ordered, and any mixing of its elements on one kind of site, as in a solid solution, would usually lower the conductivity, and greatly if their masses differ widely.", "An element's sites are numbered in the order in which the structure lists them.", "The heat capacity and the diffusivity too are the vibrations' alone.", "The supercells' electrons are smeared by 0.2 eV, which weakens any anomaly that comes from the Fermi surface.", "Wavevectors q are in the reciprocal axes of the conventional cell.", "The values leave out spin–orbit coupling.", "The remaining notes are on the crystal's structure and ground state.", "r²SCAN+rVV10 can choose the wrong magnetic order, or give one to a crystal that really has none."], "caution": "The crystal's structure or ground state is in some doubt; see the notes after the results.", "values": {"conductivity_W_per_m_K": 17, "conductivity_by_axis_W_per_m_K": {"a": 2.1, "b": 31, "c": 17}, "principal_conductivities_W_per_m_K": [1.8, 17, 31], "isotopically_pure_conductivity_W_per_m_K": 17, "conductivity_in_100_nm_grains_W_per_m_K": 8.4, "conductivity_by_axis_within_one_100_nm_grain_W_per_m_K": {"a": 0.91, "b": 16, "c": 8.0}, "frequency_below_which_heat_is_carried_in_100_nm_grains_cm-1": {"50%": 71, "90%": 121}, "percent_of_heat_by_the_lowest_three_branches_in_100_nm_grains": 53, "lattice_thermal_diffusivity_mm2_per_s": 9.0, "isochoric_heat_capacity_MJ_per_m3_K": 1.87, "heat_carriers": {"median_free_path_nm": 86, "median_speed_km_per_s": 2.4, "median_lifetime_ps": 33, "percent_of_heat_capacity_that_carries_half_the_heat": 2.6}, "heat_carriers_along_the_best_direction": {"median_speed_km_per_s": 2.2, "median_lifetime_ps": 28, "percent_of_heat_capacity_that_carries_half_the_heat": 2.3}, "heat_carriers_along_the_worst_direction": {"median_speed_km_per_s": 1.3, "median_lifetime_ps": 74, "percent_of_heat_capacity_that_carries_half_the_heat": 0.15}, "frequency_below_which_heat_is_carried_cm-1": {"50%": 58, "90%": 103}, "percent_of_heat_by_frequency_cm-1": {"0 to 40": 29, "40 to 60": 23, "60 to 80": 19, "80 to 100": 17, "100 to 120": 6, "120 to 140": 2, "over 140": 4}, "percent_of_heat_by_branch": {"1": 16, "2": 21, "3": 27, "4": 10, "5": 10, "6": 6, "7 to 36": 10}, "modes_that_carry_the_most_heat": [{"branch": 3, "at": "q = (1/5, 1/15, 0)", "equivalent_wavevectors": 4, "frequency_cm-1": 33, "speed_km_per_s": 4.5, "lifetime_ps": 88, "percent_of_heat": 1.8}, {"branch": 3, "at": "q = (0, 0, 1/5)", "equivalent_wavevectors": 2, "frequency_cm-1": 28, "speed_km_per_s": 4.7, "lifetime_ps": 140, "percent_of_heat": 1.6}, {"branch": 3, "at": "q = (1/5, 0, −1/5)", "equivalent_wavevectors": 2, "frequency_cm-1": 28, "speed_km_per_s": 4.5, "lifetime_ps": 150, "percent_of_heat": 1.4}, {"branch": 3, "at": "q = (0, 1/15, 1/5)", "equivalent_wavevectors": 4, "frequency_cm-1": 42, "speed_km_per_s": 4.4, "lifetime_ps": 74, "percent_of_heat": 1.4}, {"branch": 3, "at": "q = (0, 1/15, 0)", "equivalent_wavevectors": 2, "frequency_cm-1": 32, "speed_km_per_s": 4.7, "lifetime_ps": 88, "percent_of_heat": 1.3}, {"branch": 3, "at": "q = (1/5, 1/15, −1/5)", "equivalent_wavevectors": 4, "frequency_cm-1": 43, "speed_km_per_s": 4.4, "lifetime_ps": 63, "percent_of_heat": 1.1}, {"branch": 3, "at": "q = (1/5, 1/15, 1/5)", "equivalent_wavevectors": 4, "frequency_cm-1": 42, "speed_km_per_s": 4.3, "lifetime_ps": 68, "percent_of_heat": 1.0}, {"branch": 2, "at": "q = (1/5, 1/15, 0)", "equivalent_wavevectors": 4, "frequency_cm-1": 21, "speed_km_per_s": 2.8, "lifetime_ps": 130, "percent_of_heat": 1.0}], "heat_capacity_weighted_anharmonic_linewidth_percent_of_frequency": 0.69, "cubic_forces_at_classical_thermal_displacements_percent_of_harmonic": 14, "four_phonon_percent_of_heat_carrying_phonons_scattering": 3, "tunnelling_percent_of_conductivity": 1}, "structure": {"cell": {"a": 12.991, "b": 3.32, "c": 11.542, "beta": 98.62}, "sites": [["V", "2a", 0, 0, 0], ["V", "2a", 0.0006, 0, 0.5057], ["V", "2a", 0.5, 0, 0.2512], ["W", "2a", 0.5004, 0, 0.7443], ["Se", "2a", 0.1225, 0, 0.3556], ["Se", "2a", 0.1263, 0, 0.8549], ["Se", "2a", 0.3736, 0, 0.5577], ["Se", "2a", 0.3769, 0, 0.0639], ["Se", "2a", 0.6234, 0, 0.1054], ["Se", "2a", 0.6279, 0, 0.601], ["Se", "2a", 0.8743, 0, 0.8119], ["Se", "2a", 0.878, 0, 0.3147]], "relaxed_in": "r²SCAN+rVV10", "starting_structure": "a guess, made by putting other elements into another crystal's structure, and relaxing or resizing it with learned potentials"}, "ground_state": {"method": "r²SCAN+rVV10", "program": "dft", "energy_above_hull_meV_per_atom": 21, "magnetic_order": "antiferromagnetic"}, "notes_on_the_results": {"notes": ["The direction of the lowest principal value lies along the normal to b and c.", "In r²SCAN+rVV10 the crystal has no gap, or one of under 0.1 eV. Heat that electrons carry, which is most of a good metal's, is left out, and so is their scattering of phonons. In our test, InAs, InSb and black phosphorus, whose calculated gaps are under 0.1 eV, came within 13% of their measured conductivities. Cu, TiC and θ-TaN came within 15% of the lattice's part in published calculations that have that scattering, but W was 4 times as high. Al was about 2 to 3.5 times as high as published even without it. TiN, HfN, TaC and NbC, which were checked for their high values, were 4 to 9 times as high as published lattice parts.", "The conductivity would be 4% higher without four-phonon scattering, and 10% lower in the relaxation-time approximation.", "Our own correction for the longest sound waves, which phono3py's mesh samples poorly, gives 7% of the conductivity.", "By the fitted force constants, the lowest optical mode at Γ is 58 cm⁻¹, moving the atoms mostly along a, with 62% of its kinetic energy on Se (15% on Se8 and 14% on Se1), 26% on W and 12% on V (12% on V3); and the lowest mode of the waves that double the cell, at the zone-boundary point q = (1, 0, 0), is 23 cm⁻¹, moving the atoms mostly along b, with 64% of its kinetic energy on Se, 20% on W and 16% on V. Under 40 cm⁻¹ the fit can be off by tens of cm⁻¹, and can hide a weak instability. A mode can be low because its atoms are heavy, so these shares needn't show which atom is held most loosely.", "A separate calculation of its harmonic spectrum, by frozen waves, found no imaginary mode at its own wavevectors.", "The remaining notes are on the crystal's structure and ground state.", "Calculated moments can open a gap as narrow as this crystal's in one that is really a metal, as r²SCAN's do in TaSe₂, though a real gap may also be wider."]}, "run_times": {"this_property": ["Drawing of randomly displaced supercells: 2 s on 4 vCPUs (AMD EPYC).", "r²SCAN+rVV10 single point, 74 runs (spin-polarised): from 69 s (96 atoms, 8 k-points) to 7.8 min (120 atoms, 18 k-points) on 16 vCPUs, summing to 3.7 h.", "phono3py and FourPhonon, phonon Boltzmann transport with three-phonon scattering and randomly sampled four-phonon processes, after a fit of force constants to given forces (12 atoms, 750 three-phonon q-points): 9.0 min on 16 vCPUs (AMD EPYC).", "Together these used 62 vCPU-hours."]}}